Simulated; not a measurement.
{"formula": "SrBr2·H2O", "space_group": "Pnma", "property": "large polarons", "method": {"name": "r²SCAN, by Fröhlich's model and Feynman's solution of it, from the band masses, the Born charges and the vibrations at Γ", "program": "dft", "known_error": "In our tests on six simple semiconductors and halides, the electrons' coupling lay within 20% of the value that follows from measurements in five (listed by Devreese, arXiv:cond-mat/0004497) and was half of it in CuCl (whose measured phonon we took from memory), and holes, edges of d or f bands and compounds of Pb, Bi or Po weren't tested."}, "notes": ["Spin–orbit coupling is left out. Where an edge is made of the levels of Br, other than s levels, it can change that carrier's mass severalfold, and the other values change with the mass.", "Masses are in electron masses, at the polar phonons' energy from each band edge, and α is the Fröhlich coupling. The model leaves out short-range forces, which can trap a carrier whatever its α.", "The remaining notes are on the crystal's structure and ground state.", "The gap in r²SCAN is typically 20 to 30% too narrow, by our tests."], "structure": {"cell": {"a": 11.464, "b": 4.31, "c": 9.227}, "sites": [["Sr", "4c", 0.19, 0.25, 0.1141], ["O", "4c", 0.1745, 0.25, 0.6127], ["H", "4c", 0.1188, 0.25, 0.6922], ["H", "4c", 0.126, 0.25, 0.5264], ["Br", "4c", 0.3847, 0.25, 0.848], ["Br", "4c", 0.3985, 0.25, 0.3848]], "relaxed_in": "r²SCAN", "starting_structure": "a calculated one from the Materials Project"}, "values": {"electron_frohlich_coupling": 2.94, "electron_polaron_binding_meV": 82, "electron_polaron_mass_m_e": 0.6, "hole_frohlich_coupling": 6.51, "hole_polaron_binding_meV": null, "hole_polaron_mass_m_e": null, "mean_longitudinal_polar_phonon_meV": 27}, "ground_state": {"method": "r²SCAN", "program": "dft", "energy_above_hull_meV_per_atom": 0, "magnetic_order": "none"}, "notes_on_the_results": {"notes": ["ε∞ is 3.10 and ε₀ is 9.47, and 1/ε∞ − 1/ε₀, as a mean over directions, is 0.217. The longitudinal polar modes that screen most lie between 14 and 75 meV. One mean stands for them only roughly.", "Electrons, at Γ: the conductivity mass is 0.32, and α uses ⟨√m⟩² = 0.32. Summed over the polar modes, α is 2.94, and with a mean phonon of 27 meV the length √(ħ/2mω) is 20.9 Å. The polaron is bound by 82.4 meV, and its mass is 0.60.", "Holes, at Γ: the conductivity mass is 1.5, and α uses ⟨√m⟩² = 1.7. Summed over the polar modes, α is 6.51, and with a mean phonon of 28 meV the length √(ħ/2mω) is 8.9 Å. The polaron is bound by 210 meV, and its mass is 25. With the band's anisotropy, the coupling adds to the polaron's mass, to first order, as α = 9.01 would in a round band. By direction and band, the masses run from about 0.50 to 4.9 or more, so one mass stands for them only roughly. The polaron's binding and mass count as no value, since so strongly coupled a carrier may well trap itself and hop, which a large polaron's model doesn't describe.", "Each band within 0.12 eV of an edge is calculated out to 0.4 Å⁻¹ from it, and interpolated smoothly between the calculated directions. The conductivity mass is from the carriers' mean squared speed in those bands, by Boltzmann's weights. Their kT is set to two fifths of the phonons' energy, so that a parabolic band's current would be carried at that energy.", "For the coupling and the range of masses, a band is taken as a parabola in each direction, which understates α and the polaron's mass where it flattens further out. Where it doesn't reach the phonons' energy, the parabola is fitted where it comes nearest to that, and is rough. In the coupling, a split-off band counts by its Boltzmann factor at 300 K, or is left out if it's over 0.04 eV away and flat in some direction. A polaron's mass is the conductivity mass times the factor that Feynman's whole solution gives for the ellipsoid that best fits its band."]}, "run_times": {"this_property": ["r²SCAN DFPT Γ-point phonons, permittivity and Born charges with their ground state (24 atoms, 24 k-points, further k-points of its own for the field's response): 41 s on 16 vCPUs (AMD EPYC).", "r²SCAN single point with band energies (24 atoms, 24 k-points, bands at 56 k-points): 15 s on 16 vCPUs (AMD EPYC).", "Together these used 15 vCPU-minutes."]}}